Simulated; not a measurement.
{"formula": "NaAuBr4", "space_group": "P2_1/c", "property": "relaxed structure and formation energy", "method": {"name": "r²SCAN+rVV10", "program": "dft", "known_error": "On layered crystals in our tests, it missed measured formation enthalpies by 0.08 eV per atom and volumes by 1.9% on average. Its competing phases and elements may have used any of our builds. Put on one zero, their energies agreed within 0.13 meV per atom in nine of ten, but about one magnetic run in fifty ended in another state."}, "notes": ["A learned potential took the relaxation's first steps, and DFT finished it. No distortion of lower symmetry was looked for, except any that an order of spins or orbitals brings, so the crystal may be unstable against one.", "The values with spin–orbit coupling rest on a further run, with no atom moved. All the others leave it out.", "The hull is built from a list of measured and predicted phases of these elements, in the same method. Most of those were relaxed by a learned potential and then loosely by DFT, which in a few left the potential's cell as it was.", "In our tests the cohesive energies of 22 transition metals missed by 0.4 eV per atom on average, and a compound carries its elements' errors in proportion.", "A label such as Br1 counts that element's sites, in the structure's order.", "The formation energy is relative to bcc Na, fcc Au and solid Br₂.", "In our tests on compounds of Rh, Ir, Pd, Pt or Au with oxygen or a halogen, the gap in r²SCAN+rVV10 was typically 30 to 50% narrower than HSE06's, which may itself be too wide."], "caution": "Some of these results are doubtful; see the notes after them.", "structure": {"cell": {"a": 6.91, "b": 4.222, "c": 13.352, "beta": 117.81}, "sites": [["Na", "2a", 0, 0, 0], ["Au", "2d", 0.5, 0, 0.5], ["Br", "4e", 0.2001, 0.1846, 0.8552], ["Br", "4e", 0.3201, 0.4967, 0.1209]], "relaxed_in": "r²SCAN+rVV10", "before_relaxation": {"source": "a calculated one from the Open Quantum Materials Database", "space_group": "P2_1/c", "cell": {"a": 6.997, "b": 4.468, "c": 14.004, "beta": 119.2}, "sites": [["Na", "2a", 0, 0, 0], ["Au", "2d", 0.5, 0, 0.5], ["Br", "4e", 0.1928, 0.2004, 0.8581], ["Br", "4e", 0.3207, 0.5021, 0.1152]]}}, "values": {"formation_energy_eV_per_atom": -0.743, "energy_above_hull_meV_per_atom": 0, "cohesive_energy_eV_per_atom": 2.56, "band_gap_eV": 1.29, "gap_is_direct": false, "least_direct_gap_eV": 1.31, "density_g_per_cm3": 5.2, "volume_Å3_per_atom": 28.71, "magnetic_order": "none", "formation_energy_with_spin_orbit_eV_per_atom": -0.744, "band_gap_with_spin_orbit_eV": 1.22, "least_direct_gap_with_spin_orbit_eV": 1.22, "dimensions_of_bonding": 2, "is_polar": false, "nearest_neighbours_Å": {"Au–Br": 2.45, "Na–Br": 2.93}, "neighbours": {"Na": "6 Br (2 at 2.93, 2 at 2.95 and 2 at 2.96 Å) [NaBr₆ octahedron, angles 73 to 107°]", "Au": "4 Br (2 at 2.45 and 2 at 2.46 Å) [AuBr₄ square]", "Br1": "1 Au at 2.46 Å and 1 Na at 2.96 Å", "Br2": "1 Au at 2.45 Å and 2 Na at 2.93 and 2.95 Å"}, "lowest_mixture_of_other_formulas": [{"formula": "AuBr3", "space_group": "P2_1/c", "share_of_atoms": 0.667, "formation_energy_eV_per_atom": -0.172, "structure_is_from": "the Materials Project"}, {"formula": "NaBr", "space_group": "Fm-3m", "share_of_atoms": 0.333, "formation_energy_eV_per_atom": -1.8, "structure_is_from": "the Materials Project"}], "energy_above_that_mixture_meV_per_atom": -29}, "notes_on_the_results": {"notes": ["Through its 6 Br, Na shares edges with 2 Na and 2 Au, and corners with 2 Au. Through its 4 Br, Au shares edges with 2 Na, and corners with 2 Na.", "The strongest bonds, judged by their lengths, form layers, and the shortest contact between those is Br–Br at 3.57 Å.", "Learned potentials relaxed some other structures of this formula and put them higher, and DFT didn't calculate them, so one may still be lower.", "The relaxed crystal is itself among the listed phases, one from OQMD.", "No moments survive from a start with parallel spins.", "The band gap is indirect, from a point near k = (0.42, 0, −0.53) to the zone-boundary point k = (0.5, 0, 0). At their nearest, the two edges' k-points lie 0.22 Å⁻¹ apart. The least direct gap lies at the zone-boundary point k = (0.5, 0, 0). Here k is in the reciprocal axes of the conventional cell."]}, "run_times": {"relaxation_and_ground_state": ["The learned potential PET-MAD, first guess at the structure, which DFT may not use (12 atoms): 24 s on 4 vCPUs (AMD EPYC).", "r²SCAN+rVV10 single point, 2 runs (12 atoms, 24 k-points): 8 s (spin-polarised) and 8 s on 4 vCPUs.", "r²SCAN+rVV10 relaxation, 2 runs (12 atoms): 10 s (126 k-points, 2 steps) and 11 s (24 k-points, 7 steps) on 16 vCPUs (Intel Xeon).", "r²SCAN+rVV10 single point with band energies, 2 runs (12 atoms, 30 k-points): 6 s (bands at 31 k-points) and 11 s (bands at 86 k-points) on 16 vCPUs.", "r²SCAN+rVV10 single point with band energies (12 atoms, 30 k-points, bands at 19 k-points): 14 s on 4 vCPUs (Intel Xeon).", "r²SCAN+rVV10+SOC single point with band energies (12 atoms, 24 k-points, bands at 14 k-points): 16 s on 16 vCPUs (Intel Xeon).", "Together these used 18 vCPU-minutes."]}}